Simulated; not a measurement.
{"formula": "Pd4In3Ga4", "space_group": "Immm", "property": "optical response and colour of a metal", "method": {"name": "r²SCAN", "program": "dft", "known_error": "In our tests on 21 metals, its reflectance near 633 nm missed the measured one by 4 percentage points in the median, but by 19 to 28 in copper, TiN and AuAl₂, and in an earlier test by 38 in VN."}, "notes": ["The spectrum is that of independent particles, without local fields or spin–orbit coupling. The free electrons' damping isn't calculated, but taken as 0.1 eV. The transitions between bands are smeared by 0.1 eV, and their lifetimes, which would smooth peaks and dips, are left out.", "A reflectance is a flat surface's at normal incidence, and the colour is that of its mirror reflection in daylight. They and ε are means over polarisations. The film is free-standing and has that mean ε, and the sunlight is AM1.5G. The sphere is far smaller than the wavelength, and a value for a range is a mean over photon energy.", "The lowest plasmon is taken as the first energy at which ε₁ rises through zero with an ε₂ under 2, or under 5 if that zero is sharp. The strongest peak of energy loss can lie far higher. Over 8 eV ε₁ often grazes zero, so the plasmon can be many eV wide, and another zero could have counted. Its energy hasn't been tested against measurement."], "values": {"unscreened_plasma_energy_of_free_electrons_eV": 5.79, "least_unscreened_plasma_energy_over_polarisations_eV": 5.35, "polarisation_of_plasmon_and_onset": "along b", "lowest_plasmon_eV": 13.3, "interband_onset_eV": null, "reflectance_percent": {"450 nm": 62, "550 nm": 61, "633 nm": 65, "650 nm": 67}, "permittivity_at_633_nm": {"ε1": -10, "ε2": 16}, "interband_ε2": {"0.5 eV": 92, "0.75 eV": 53, "1 eV": 40, "1.25 eV": 30, "1.5 eV": 28, "2 eV": 16, "3 eV": 11, "5 eV": 6.6}, "plasmonic_quality_−ε1/ε2_at_633_nm": 0.63, "colour_CIELAB": {"L*": 83, "a*": 2, "b*": 1, "C*": 2}, "sunlight_absorbed_by_an_opaque_piece_percent": 30, "daylight_through_a_10_nm_film_percent": 25, "width_of_hyperbolic_range_eV": 0.0, "absorption_of_a_small_sphere_in_water_um2_per_um3": {"400 to 700 nm": 17, "700 to 1350 nm": 3.6}, "mean_interband_ε2_from_800_to_2500_nm": 44}, "structure": {"cell": {"a": 3.193, "b": 8.313, "c": 14.722}, "sites": [["Pd", "4g", 0, 0.2316, 0], ["Pd", "4i", 0, 0, 0.2483], ["In", "2c", 0.5, 0.5, 0], ["In", "4j", 0.5, 0, 0.0982], ["Ga", "8l", 0, 0.302, 0.1731]], "relaxed_in": "r²SCAN", "starting_structure": "a calculated one from the Alexandria database"}, "ground_state": {"method": "r²SCAN", "program": "dft", "energy_above_hull_meV_per_atom": 111, "magnetic_order": "none"}, "notes_on_the_results": {"notes": ["The free electrons' plasma energy is 5.79 eV (5.3 along a, 6.3 along b and 5.7 along c). The plasmon is given for light polarised along b, where the crystal conducts best. With the transitions between bands, the lowest plasmon lies at 13.30 eV, where that polarisation's ε₁ rises through zero and ε₂, with the free electrons' part, is 0.89.", "For light polarised along b, the ε₂ of the transitions between bands is already over 1 at 0.3 eV, the lowest energy that is looked at, so no onset is given. A clear window, in which it stays under 1 just above the plasmon, is looked for only where the plasmon lies under 5 eV.", "At 633 nm, by axis, ε is −15 + 17i along a, −8.6 + 13i along b and −7.1 + 19i along c. Depending on the polarisation, it reflects 72% along a, 63% along b and 61% along c, a contrast of 11 points.", "The absorption of a small sphere of it in water has no strong, clear peak between 0.5 and 5 eV, but rises to 81 μm² per μm³ by 5 eV. The sphere's plasmon needs ε₁ near −3.5 and a small ε₂."]}, "run_times": {"this_property": ["r²SCAN single point with independent-particle optics (11 atoms, 320 k-points, 160-point k-mesh for the optics, 161 bands, k·p interpolation between the k-points): 2.6 min on 4 vCPUs (Intel Xeon)."]}}